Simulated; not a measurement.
{"formula": "ZrCoNiGa", "space_group": "F-43m", "property": "orbital make-up of the electronic states", "method": {"name": "r²SCAN, with Löwdin's projections of the states", "program": "our DFT code", "known_error": "In our tests on 61 crystals, our DFT code and VASP agreed within 0.05 eV on a centre and 1 point on a share nine times in ten, but another choice of orbitals often changes a share by 10 to 60% of itself, and typically moves a centre by 0.1 eV, or by 0.3 for an early metal's d and 0.7 for a metal's p."}, "notes": ["Our DFT code projects the states on free atoms' orbitals, made orthogonal by Löwdin's method, and our own script averages over energy, so counts and shares are approximate.", "A shell's centre is the mean energy of the middle 80% of its filled states, over all its element's atoms, and its marks are the means around their 10% and 90% points. Its count includes its share of the bonds, so a formally empty shell has one too.", "Energies are from the Fermi level, and states are counted down to −12 eV, or −17 for Zr 4d, Ga 4s and Ga 4p. A shell may have gaps between its marks, so its centre is a mean and needn't be a level. Weight in a distant band can pull a mark far out, and the centre too.", "Densities of states are of both spins, and are converged to about 5%, except beside narrow peaks and in dips. Those at the Fermi level are averaged over about 0.1 eV, so beside a steep edge they take in its tail.", "The rest of the states lies in shells that aren't named, such as most elements' outer s, or in no orbital, as between the atoms. Most metals' empty p shells aren't projected on, so their neighbours' counts and shares take in part of that weight.", "The remaining notes are on the crystal's structure and ground state.", "r²SCAN puts the magnetic metals Cr, Fe and Co too low in energy beside many of their compounds, so one that has been made can seem unstable, most of all where that element is among its competing phases.", "r²SCAN can give a metal moments that are too large, or that the real one lacks, and can choose the wrong order."], "structure": {"cell": {"a": 6.084}, "sites": [["Zr", "4a", 0, 0, 0], ["Co", "4c", 0.25, 0.25, 0.25], ["Ni", "4d", 0.75, 0.75, 0.75], ["Ga", "4b", 0.5, 0.5, 0.5]], "relaxed_in": "r²SCAN", "starting_structure": "a calculated one from the Open Quantum Materials Database"}, "values": {"filled_shells": {"Zr 4d": {"electrons_per_atom": 3.3, "centre_eV": -2.8, "lower_mark_eV": -5.8, "upper_mark_eV": -0.7}, "Co 3d": {"electrons_per_atom": 7.8, "centre_eV": -2.31, "lower_mark_eV": -3.9, "upper_mark_eV": -1.1}, "Ni 3d": {"electrons_per_atom": 8.8, "centre_eV": -2.52, "lower_mark_eV": -3.7, "upper_mark_eV": -1.4}, "Ga 4s": {"electrons_per_atom": 1.2, "centre_eV": -7.5, "lower_mark_eV": -8.8, "upper_mark_eV": -3.5}, "Ga 4p": {"electrons_per_atom": 2.7, "centre_eV": -3.34, "lower_mark_eV": -5.5, "upper_mark_eV": -0.9}}, "states_at_the_fermi_level_per_eV_per_atom": 0.18, "mean_states_per_eV_per_atom_in_ranges_from_the_fermi_level": {"−1.5 to 0 eV": 0.79, "−0.3 to 0 eV": 0.23, "0 to 0.3 eV": 0.21, "0 to 1.5 eV": 0.47}, "shares_at_the_fermi_level_percent": {"Zr 4d": 41, "Ni 3d": 19, "Ga 4p": 17, "Co 3d": 14, "Ga 4s": 1, "the rest": 8}, "states_at_the_fermi_level_per_eV_per_atom_of_its_element": {"Zr 4d": 0.29, "Co 3d": 0.097, "Ni 3d": 0.13, "Ga 4s": 0.005, "Ga 4p": 0.12}}, "ground_state": {"method": "r²SCAN", "program": "our DFT code", "energy_above_hull_meV_per_atom": 19, "magnetic_order": "ferromagnetic"}, "notes_on_the_results": {"notes": ["Within 1.5 eV of the Fermi level the density of states, per eV and atom and averaged over about 0.1 eV, is highest (1.56) at −1.40 eV. Within 1.5 eV of the Fermi level it is lowest (0.14) at the upper end of that range."]}, "run_times": {"this_property": ["Our DFT code, r²SCAN single point with density of states (4 atoms, 10×10×10 k-mesh, 19×19×19 k-mesh for the density of states, spin-polarised): 63 s on 4 vCPUs (AMD EPYC)."]}}